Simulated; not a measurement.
{"formula": "Ca2SnSe4", "space_group": "Pbam", "property": "Bader charges", "method": {"name": "r²SCAN+rVV10, with Bader's analysis of the density", "program": "our DFT code", "known_error": "In our tests on over 100 crystals, our DFT code's and VASP's mean charges of an element differed by 0.01 e in the median, and by about 0.3 e at most, in perchlorates, where our DFT code's match a calculation with all the electrons."}, "notes": ["Sites are numbered by element in the order of the structure's list, and are given only where an element's atoms differ by 0.05 e or more.", "A Bader charge is not an oxidation state: in a salt it's usually smaller, and in an alloy it also counts how the atoms share the space.", "Our own script averages the atoms' charges, and gives any maximum of the density on a bond between two like atoms of a non-metal or metalloid to those atoms.", "The values leave out spin–orbit coupling."], "caution": "The crystal's structure or ground state is in some doubt; see the notes after the results.", "structure": {"cell": {"a": 7.417, "b": 11.839, "c": 4.124}, "sites": [["Ca", "4g", 0.0972, 0.3149, 0], ["Sn", "2b", 0, 0, 0.5], ["Se", "4g", 0.2383, 0.0517, 0], ["Se", "4h", 0.1245, 0.7928, 0.5]], "relaxed_in": "r²SCAN+rVV10", "starting_structure": "a calculated one from the Alexandria database"}, "values": {"mean_charges_e": {"Ca": 1.5, "Sn": 1.4, "Se": -1.1}, "charges_of_unlike_sites_e": {"Se1": -1.06, "Se2": -1.15}, "mean_basin_volumes_Å3": {"Ca": 14.1, "Sn": 17.2, "Se": 33.9}}, "ground_state": {"method": "r²SCAN+rVV10", "program": "our DFT code", "energy_above_hull_meV_per_atom": 49, "magnetic_order": "none"}, "notes_on_the_results": {"notes": ["The remaining notes are on the crystal's structure and ground state.", "Another structure of this formula, one built by analogy with a form of Ca₂SiSe₄, in space group Pnma, lies 12 meV per atom below the crystal.", "In r²SCAN+rVV10, a gap as narrow as this crystal's is often half the real one, or less."]}, "run_times": {"this_property": ["Our DFT code, r²SCAN+rVV10 single point with Bader charges (14 atoms, 120 k-points): 48 s on 4 vCPUs (AMD EPYC)."]}}